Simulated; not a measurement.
{"formula": "Cu2CdGeSeS3", "space_group": "Cm", "property": "point defect", "of": {"defect": "S vacancy", "site": ["S", "2a", 0.8914, 0, 0.7488]}, "method": {"name": "DD-RSH-CAM supercell at one k-point, with the atoms held where r²SCAN left them after a search in PBEsol, and corrected for its size", "program": "VASP 6.6.1, with our DFT code for the band gap and the permittivities, and pydefect 0.10.1 for the correction", "known_error": "Seven anion vacancies' levels were 0.2 eV from measured ones on average."}, "notes": ["The remaining notes are on the crystal's structure and ground state.", "r²SCAN puts Cu's and Ag's filled d levels too high, so such a compound's gap is typically 0.6 to 1.1 eV too narrow, and can close."], "caution": "Some of these results are doubtful; see the notes after them.", "values": {"host_band_gap_eV": 1.87, "stable_charges": [0], "further_charges_may_be_stable": true, "transition_levels": []}, "structure": {"cell": {"a": 7.872, "b": 7.862, "c": 6.581, "beta": 126.17}, "sites": [["Cu", "4b", 0, 0.2353, 0], ["Cd", "2a", 0.4909, 0, 0.4775], ["Ge", "2a", 0.9838, 0, 0.4829], ["Se", "2a", 0.3571, 0, 0.762], ["S", "2a", 0.8914, 0, 0.7488], ["S", "4b", 0.3561, 0.2743, 0.2184]], "relaxed_in": "r²SCAN", "starting_structure": "a calculated one from the Open Quantum Materials Database"}, "ground_state": {"method": "r²SCAN", "program": "our DFT code", "energy_above_hull_meV_per_atom": 14, "magnetic_order": "none"}, "notes_on_the_results": {"notes": ["Charges from +2 to 0 were calculated, in a supercell of 48 atoms whose images lie 10.3 Å apart. There, at one mean-value k-point, away from Γ, VASP relaxed seven defect structures with PBEsol, and then, with r²SCAN, the best at each charge that the defect held. A relaxation stops, often at its first step in the second functional, once it is predicted to gain under 4 meV more in the first or 8 meV in the second, and that gain is counted. One that runs out of steps may have up to 50 meV left. The size correction (after Kumagai and Oba) uses a static permittivity of 11.4 to 11.7 by axis. Of two sites it is on the one that is lowest at a charge of +2, by 0.11 eV in PBEsol. Its other charges were started only there, and on another site its levels may differ.", "VASP then ran DD-RSH-CAM on one of the defect's structures and on the perfect cell, with the atoms held. Those are the states that were stable in r²SCAN or might become so, and the hybrid hasn't tested any other charge. The valence-band top is the perfect cell's highest level, moved by r²SCAN's step from its k-point to the true top, and the gap of 1.9 eV is DD-RSH-CAM's by our DFT code. DD-RSH-CAM's share of exact exchange falls from 100% at short range to 11% at long range, which is the inverse of the crystal's electronic permittivity, and is half way between at 0.4 Å. In our tests DD-RSH-CAM gives Cu₂O its measured gap, but makes those of CuCl, CuBr and CuI 0.5 to 0.8 eV too wide.", "The defect is neutral at every Fermi level, with no level found in the gap. No positive state was found to be stable in the gap. No negative state was found to be stable in the gap.", "Counting from the valence-band top, the study from r²SCAN's energies, in HSE06's gap of 1.4 eV, has no level in the gap.", "At a charge of 0, its nearest Ge (at first 2.26 Å away) moves about 0.3 Å inwards, its 2 nearest Cu (at first 2.28 Å away) move about 0.6 Å outwards, and its nearest Cd (at first 2.55 Å away) moves about 0.55 Å inwards.", "No run was made at a negative charge, since the search stops where PBEsol shows no level of the defect's own for more electrons, so such a state isn't ruled out."]}, "run_times": {"this_property": ["Our DFT code, r²SCAN DFPT permittivity and Born charges with their ground state (8 atoms, 245 k-points, further k-points of its own for the field's response): 9.6 min on 4 vCPUs (Intel Xeon Platinum 8488C).", "Our DFT code, RPA@r²SCAN dielectric matrix at one q-point with its ground state (8 atoms, 4 k-points, 686 empty bands, 150 eV screening cutoff): 19 s on 16 vCPUs (Intel Xeon).", "Our DFT code, DD-RSH-CAM single point (8 atoms, 100 k-points): 2.3 min on 16 vCPUs (Intel Xeon).", "Our DFT code, DD-RSH-CAM's screened stand-in single point with band energies (8 atoms, 100 k-points, bands at 2 k-points): 1.9 min on 16 vCPUs (Intel Xeon).", "Our DFT code, r²SCAN single point (8 atoms, 60 k-points): 10 s on 4 vCPUs (Intel Xeon 6975P-C).", "Our DFT code, HSE06 single point with band energies (8 atoms, 100 k-points, bands at 2 k-points): 41 s on 16 vCPUs (AMD EPYC).", "Our DFT code, r²SCAN single point with band energies (8 atoms, 128 k-points, bands at 4 k-points): 9 s on 4 vCPUs (AMD EPYC).", "Our DFT code, r²SCAN DFPT Γ-point phonons, permittivity and Born charges with their ground state (8 atoms, 245 k-points, further k-points of its own for the field's response): 5.5 min on 4 vCPUs (AMD EPYC 9R45).", "pydefect, finite-size charge corrections, 4 runs: 2 s each on 4 vCPUs (AMD EPYC), summing to 8 s.", "Its runs, timed or not, include those on the perfect crystal, and the semilocal search for the defect's structures."]}}